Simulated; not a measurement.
{"formula": "Ba3Al3N5", "space_group": "P-1", "property": "effective masses", "method": {"name": "r²SCAN without spin–orbit coupling or phonons, as the bare bands' conductivity masses, averaged over each edge's carriers at 300 K", "program": "The DFT code and BoltzTraP2 26.3.1", "known_error": "In our tests against HSE06 with spin–orbit coupling, r²SCAN's mean masses were 8% off for the electrons of 12 semiconductors and 13% off for the holes of nine, which were mostly too light."}, "notes": ["A carrier's mass is the harmonic mean over directions.", "The distance to the next band is the least at one k-point, among the states within 0.1 eV of the edge.", "Coordinates of k are in the reciprocal axes of the conventional cell.", "The remaining notes are on the crystal's structure and ground state.", "The gap in r²SCAN is typically 20 to 30% too narrow, by our tests."], "values": {"electron_mass_mₑ": 1.3, "electron_masses_by_direction_mₑ": {"at 5° from [011]": 0.74, "at 9° from [1−11]": 1.5, "at 21° from [110]": 3.8}, "electron_density_of_states_mass_mₑ": 1.9, "effective_density_of_conduction_states_at_300_K_per_cm3": 6.3e+19, "conduction_bottom_at": "zone-boundary point k = (0.5, 0.5, −0.5)", "distance_to_the_next_conduction_band_eV": 0.35, "hole_mass_mₑ": 1.8, "hole_masses_by_direction_mₑ": {"at 12° from c": 0.8, "at 8° from a": 3.0, "at 9° from the normal to the ac plane": 8.0}, "hole_density_of_states_mass_mₑ": 3.3, "effective_density_of_valence_states_at_300_K_per_cm3": 1.5e+20, "valence_top_at": "near k = (0.04, −0.37, 0.48)", "distance_to_the_next_valence_band_eV": 0.06}, "structure": {"cell": {"a": 5.876, "b": 7.566, "c": 8.786, "alpha": 108.76, "beta": 100.74, "gamma": 96.78}, "sites": [["Ba", "2i", 0.1625, 0.1581, 0.217], ["Ba", "2i", 0.1647, 0.3558, 0.882], ["Ba", "2i", 0.3096, 0.9285, 0.6107], ["Al", "2i", 0.1966, 0.47, 0.5806], ["Al", "2i", 0.4017, 0.6077, 0.2933], ["Al", "2i", 0.4157, 0.8195, 0.9772], ["N", "2i", 0.1317, 0.5475, 0.39], ["N", "2i", 0.2806, 0.0154, 0.9223], ["N", "2i", 0.3142, 0.7185, 0.1314], ["N", "2i", 0.3189, 0.2438, 0.5448], ["N", "2i", 0.4361, 0.6115, 0.7812]], "relaxed_in": "r²SCAN", "starting_structure": "a calculated one from the Materials Project"}, "ground_state": {"method": "r²SCAN", "program": "dft", "energy_above_hull_meV_per_atom": 42, "magnetic_order": "none"}, "run_times": {"this_property": ["r²SCAN single point with band energies, 5 runs (22 atoms, 36 k-points): from 13 s (bands at 88 k-points) to 23 s (bands at 265 k-points) on 16 vCPUs (AMD EPYC), summing to 97 s.", "r²SCAN single point with band energies (22 atoms, 36 k-points, bands at 1 k-point): 20 s on 4 vCPUs (AMD EPYC).", "BoltzTraP2, band interpolation and Boltzmann transport (22 atoms, 5 bands, 600 irreducible k-points): 7 s on 4 vCPUs (AMD EPYC).", "Together these used 28 vCPU-minutes."]}}